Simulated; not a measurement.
{"formula": "ScFe2Ga2C", "space_group": "P4/mmm", "property": "relaxed structure and formation energy", "method": {"name": "r²SCAN", "program": "dft", "known_error": "On magnetic metals in our tests, it missed measured formation enthalpies by 0.08 eV per atom and volumes by 2% on average. Its competing phases and elements may have used any of our builds. Put on one zero, their energies agreed within 0.13 meV per atom in nine of ten, but about one magnetic run in fifty ended in another state."}, "notes": ["A learned potential took the relaxation's first steps, and DFT finished it. No distortion of lower symmetry was looked for, except any that an order of spins or orbitals brings, so the crystal may be unstable against one.", "The hull is built from a list of measured and predicted phases of these elements, in the same method. Most of those were relaxed by a learned potential and then loosely by DFT, which in a few left the potential's cell as it was.", "In our tests the cohesive energies of 22 transition metals missed by 0.4 eV per atom on average, and a compound carries its elements' errors in proportion.", "The states at the Fermi level are averaged over about 0.1 eV.", "Our list of phases has no other structure of this formula, so none was compared.", "r²SCAN puts the magnetic metals Cr, Fe and Co too low in energy beside many of their compounds, so one that has been made can seem unstable, most of all where that element is among its competing phases. In our tests, the formation energies of CoSb, Co₂P, Zr₂Co, HfCo₂, FeGe, FeSi and Cr₃Si lay about 0.1 to 0.2 eV per atom above measured ones, but those of Pt's alloys with Cr or Fe (CrPt₃, FePt, FePt₃ and Fe₃Pt) lay about as far below.", "r²SCAN can give a metal moments that are too large, or that the real one lacks, and can choose the wrong order."], "caution": "Some of these results are doubtful; see the notes after them.", "values": {"formation_energy_eV_per_atom": -0.203, "energy_above_hull_meV_per_atom": 140, "cohesive_energy_eV_per_atom": 4.64, "band_gap_eV": 0.0, "states_at_fermi_level_per_eV_per_atom": 0.56, "unenhanced_sommerfeld_coefficient_mJ_per_K2_per_mol_of_atoms": 1.33, "density_g_per_cm3": 6.4, "volume_Å3_per_atom": 13.33, "magnetic_order": "antiferromagnetic", "kind_of_order_is_decided_in_this_method": true, "net_moment_μB_per_formula_unit": 0.0, "dimensions_of_bonding": 3, "is_polar": false, "nearest_neighbours_Å": {"Fe–C": 1.93, "Ga–Ga": 2.34, "Sc–C": 2.7}, "neighbours": {"Sc": "2 C at 2.70 Å, 8 Ga at 2.96 Å and 8 Fe at 3.31 Å", "Fe": "2 C at 1.93 Å (180° apart), 4 Ga at 2.46 Å, 4 Fe at 2.72 Å and 4 Sc at 3.31 Å", "Ga": "1 Ga at 2.34 Å, 4 Fe at 2.46 Å and 4 Sc at 2.96 Å", "C": "4 Fe at 1.93 Å and 2 Sc at 2.70 Å [CFe₄Sc₂ octahedron, uneven bonds]"}, "shortest_distances_of_other_pairs_Å": {"Sc–Sc": 3.85}, "lowest_mixture_of_other_formulas": [{"formula": "ScFe6Ga6", "space_group": "Immm", "share_of_atoms": 0.65, "formation_energy_eV_per_atom": -0.275, "structure_is_from": "the Materials Project"}, {"formula": "Sc3FeC4", "space_group": "Immm", "share_of_atoms": 0.267, "formation_energy_eV_per_atom": -0.499, "structure_is_from": "the Materials Project"}, {"formula": "ScGa2", "space_group": "Imma", "share_of_atoms": 0.05, "formation_energy_eV_per_atom": -0.624, "structure_is_from": "the Materials Project"}, {"formula": "C", "share_of_atoms": 0.033}], "energy_above_that_mixture_meV_per_atom": 140}, "structure": {"cell": {"a": 3.85, "c": 5.395}, "sites": [["Sc", "1a", 0, 0, 0], ["Fe", "2e", 0, 0.5, 0.5], ["Ga", "2h", 0.5, 0.5, 0.2169], ["C", "1b", 0, 0, 0.5]], "relaxed_in": "r²SCAN", "before_relaxation": {"source": "a calculated one from the Alexandria database", "space_group": "P4/mmm", "cell": {"a": 3.796, "c": 5.45}, "sites": [["Sc", "1a", 0, 0, 0], ["Fe", "2e", 0, 0.5, 0.5], ["Ga", "2h", 0.5, 0.5, 0.2202], ["C", "1b", 0, 0, 0.5]]}}, "notes_on_the_results": {"notes": ["The formation energy is relative to hcp Sc (ferromagnetic in r²SCAN, unlike the real metal; the moments lower that metal by about 40 meV per Sc atom), ferromagnetic bcc Fe, α-Ga and graphite.", "In its magnetic order, a distortion strains the crystal by up to 1.1%, which is averaged out in the structure that is given."]}, "run_times": {"relaxation_and_ground_state": ["The learned potential PET-OMat, first guess at the structure, which DFT may not use (6 atoms): 7 s on 4 vCPUs (AMD EPYC).", "r²SCAN single point, 20 runs: from 6 s (6 atoms, 392 k-points, light settings) to 31 s (12 atoms, 196 k-points, spin-polarised, light settings) on 4 vCPUs, summing to 5.7 min.", "r²SCAN single point, 5 runs (spin-polarised): from 9 s (24 atoms, 5×5×5 k-mesh, light settings) to 48 s (24 atoms, 400 k-points) on 16 vCPUs (AMD EPYC), summing to 1.7 min.", "r²SCAN relaxation, 3 runs (spin-polarised): from 9 s (6 atoms, 490 k-points, 6 steps) to 53 s (24 atoms, 147 k-points, 6 steps) on 16 vCPUs (AMD EPYC), summing to 75 s.", "r²SCAN relaxation (6 atoms, 490 k-points, 7 steps): 22 s on 4 vCPUs (Intel Xeon).", "r²SCAN single point with band energies (12 atoms, 800 k-points, bands at 233 k-points, spin-polarised): 38 s on 16 vCPUs (AMD EPYC).", "Together these used 82 vCPU-minutes."]}}